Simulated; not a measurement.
{"formula": "FeSO4", "space_group": "Cmcm", "property": "electronic permittivity and Born charges", "method": {"name": "HSE06 perturbation theory, with the ions held, on the structure from r²SCAN+U (U = 2.5 eV on Fe), in its magnetic order", "program": "dft", "known_error": "In our tests of HSE06 on 15 magnetic insulators, beside four in which it gave no value or didn't finish, the electronic permittivity was typically 6% from the measured one, and no crystal's mean error was much over 10%, except in two compounds of Eu, whose values were 20 and 51% too high."}, "notes": ["The indices and the reflectance, at normal incidence, hold well below the gap and above the vibrations, and the polarisability is by Clausius and Mossotti's relation. A single permittivity is a mean over directions, and the single index and the reflectance follow from the mean electronic permittivity. The principal indices are listed lowest first, and the birefringence is their spread.", "Tensors have x along a and y in the plane of a and b, and a Born tensor is that of the atom at its site's listed position, with a row for each direction of the field. An element's sites are numbered in the structure's order.", "The structure's stability wasn't tested in HSE06.", "The remaining notes are on the crystal's structure and ground state.", "In our tests on oxides, the gap in r²SCAN with a U missed measured ones by 0.5 eV on average, and was about as often too wide as too narrow.", "r²SCAN+U can choose the wrong magnetic order, or give one to a crystal that really has none."], "structure": {"cell": {"a": 5.274, "b": 8.015, "c": 6.606}, "sites": [["Fe", "4a", 0, 0, 0], ["S", "4c", 0, 0.349, 0.25], ["O", "8f", 0, 0.2483, 0.0651], ["O", "8g", 0.2312, 0.4571, 0.25]], "relaxed_in": "r²SCAN+U (U = 2.5 eV on Fe)", "starting_structure": "a calculated one from the Materials Project"}, "values": {"electronic_permittivity": 2.84, "refractive_index": 1.69, "principal_refractive_indices": [1.676, 1.688, 1.692], "birefringence": 0.016, "reflectance_below_the_gap": 0.065, "electronic_polarisability_Å3_per_formula_unit": 6.34, "electronic_permittivity_tensor": [[2.86, 0, 0], [0, 2.85, 0], [0, 0, 2.81]], "born_charges_e": [{"site": "Fe", "mean": 2.51, "tensor": [[2.36, 0, 0], [0, 2.73, -0.28], [0, 0.47, 2.45]]}, {"site": "S", "mean": 3.95, "tensor": [[4.28, 0, 0], [0, 3.95, 0], [0, 0, 3.61]]}, {"site": "O1", "mean": -1.55, "tensor": [[-0.97, 0, 0], [0, -1.93, -0.77], [0, -0.84, -1.74]]}, {"site": "O2", "mean": -1.68, "tensor": [[-2.35, -0.79, 0], [-0.84, -1.41, 0], [0, 0, -1.29]]}]}, "ground_state": {"method": "r²SCAN+U", "program": "dft", "energy_above_hull_meV_per_atom": 0, "magnetic_order": "antiferromagnetic"}, "run_times": {"this_property": ["HSE06 single point (24 atoms, 12 k-points, spin-polarised): 2.4 min on 16 vCPUs (AMD EPYC).", "HSE06 DFPT permittivity and Born charges with their ground state (24 atoms, 12 k-points, spin-polarised): 9.7 min on 16 vCPUs (AMD EPYC).", "Together these used 3.2 vCPU-hours."]}}